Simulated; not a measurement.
{"formula": "BaIn", "space_group": "Cmcm", "property": "Seebeck coefficient against doping and temperature", "of": {"carriers": "holes"}, "method": {"name": "Boltzmann equation at a constant relaxation time, on HSE06's bands with spin–orbit coupling, as our own script fitted them to its levels and r²SCAN's", "program": "The DFT code and BoltzTraP2 26.3.1", "known_error": "In our tests on five undoped semimetals at 300 K, it had the wrong sign in two, and missed the measured coefficients by 8 to 79 μV/K, while it gave another, Fe₂VAl, a false gap of about 1 eV. In later tests with the DFT code on ScAs and WSi₂, whose bands overlap by over 1 eV, it had the right signs, and missed their small coefficients by up to 7 μV/K. Our only test on a doped crystal whose bands overlap by over 0.1 eV in r²SCAN was Cu₃SbSe₄, which is really a semiconductor, and there it missed measured coefficients by up to 370 μV/K."}, "notes": ["Each mass is that of one parabolic band with as many holes and the same conductivity or Seebeck coefficient. Those are of the holes alone, and count the undoped crystal's own among them.", "The values without an axis are for grains of all orientations side by side.", "While one sign of carrier conducts, the coefficient depends on how the relaxation time changes with energy, and not on its length. The second set of values has scattering in proportion to the density of states, which in doped crystals missed measurements by more, nearly always falling short, and sometimes had the wrong sign. Among undoped semimetals it had the measured sign in CoSi, NbP, NbAs, TaAs and ScAs, but on r²SCAN's bands not in Fe₂VAl.", "Doping only moves the Fermi level in the static crystal's bands, which is crude at 10²¹ per cm³. Phonon drag and polarons are left out, and whether the crystal can be so doped or so heated isn't calculated."], "caution": "Some of these results are doubtful; see the notes after them.", "structure": {"cell": {"a": 8.243, "b": 12.696, "c": 5.579}, "sites": [["Ba", "4c", 0, 0.1263, 0.25], ["Ba", "4c", 0, 0.678, 0.25], ["In", "8g", 0.198, 0.4233, 0.25]], "relaxed_in": "r²SCAN", "starting_structure": "a calculated one from the Materials Project"}, "values": {"net_doping_per_cm3": [1e+18, 1e+19, 1e+20, 1e+21], "seebeck_coefficient_microvolt_per_K": {"300 K": [3, 3, 4, 0], "600 K": [-2, -2, -1, 2], "900 K": [-10, -9, -8, 1]}, "seebeck_coefficient_with_scattering_by_density_of_states_microvolt_per_K": {"300 K": [-10, -10, -12, 20], "600 K": [5, 4, 4, 13], "900 K": [14, 14, 13, 7]}, "seebeck_coefficient_by_axis_microvolt_per_K": {"a": {"300 K": [1, 1, 1, -8], "600 K": [-17, -16, -14, -5], "900 K": [-34, -34, -31, -9]}, "b": {"300 K": [9, 9, 10, 2], "600 K": [13, 13, 13, 7], "900 K": [13, 13, 13, 11]}, "c": {"300 K": [0, 0, 1, 2], "600 K": [-3, -3, -2, 1], "900 K": [-10, -10, -8, -2]}}, "conductivity_over_relaxation_time_1e18_per_ohm_m_s": {"300 K": [86, 86, 87, 91], "600 K": [89, 89, 89, 91], "900 K": [92, 92, 91, 91]}, "conductivity_over_relaxation_time_by_axis_1e18_per_ohm_m_s": {"a": {"300 K": [70, 70, 71, 64], "600 K": [73, 73, 72, 66], "900 K": [77, 77, 76, 69]}, "b": {"300 K": [81, 82, 83, 94], "600 K": [82, 82, 84, 93], "900 K": [84, 84, 84, 92]}, "c": {"300 K": [110, 110, 110, 120], "600 K": [110, 110, 110, 110], "900 K": [110, 110, 110, 110]}}, "undoped_seebeck_coefficient_microvolt_per_K": {"300 K": 3, "600 K": -2, "900 K": -10}, "undoped_seebeck_coefficient_with_scattering_by_density_of_states_microvolt_per_K": {"300 K": -10, "600 K": 5, "900 K": 14}, "undoped_seebeck_coefficient_by_axis_microvolt_per_K": {"a": {"300 K": 1, "600 K": -17, "900 K": -34}, "b": {"300 K": 9, "600 K": 13, "900 K": 13}, "c": {"300 K": 0, "600 K": -3, "900 K": -10}}, "undoped_conductivity_over_relaxation_time_1e18_per_ohm_m_s": {"300 K": 86, "600 K": 89, "900 K": 92}, "undoped_conductivity_over_relaxation_time_by_axis_1e18_per_ohm_m_s": {"a": {"300 K": 70, "600 K": 73, "900 K": 77}, "b": {"300 K": 81, "600 K": 82, "900 K": 84}, "c": {"300 K": 110, "600 K": 110, "900 K": 110}}, "undoped_carriers_of_each_sign_per_cm3": {"300 K": 4.5e+20, "600 K": 5.2e+20, "900 K": 6.3e+20}, "fermi_level_below_the_valence_band_top_eV": {"300 K": [0.3, 0.3, 0.32, 0.44], "600 K": [0.3, 0.3, 0.32, 0.45], "900 K": [0.31, 0.31, 0.32, 0.45]}, "conductivity_mass_in_electron_masses": {"300 K": [0.3, 0.3, 0.32, 0.59], "600 K": [0.36, 0.36, 0.38, 0.61], "900 K": [0.44, 0.44, 0.45, 0.64]}, "seebeck_mass_in_electron_masses": {"300 K": [0.68, 0.68, 0.67, 0.26], "600 K": [0.64, 0.64, 0.63, 0.42], "900 K": [0.61, 0.61, 0.61, 0.49]}, "highest_power_factor_over_relaxation_time_1e10_W_per_m_K2_s": {"300 K": 0.18, "600 K": 0.04, "900 K": 0.0023}, "doping_at_that_power_factor_per_cm3": {"300 K": 3e+20, "600 K": 6e+20, "900 K": 1e+21}, "seebeck_coefficient_at_that_power_factor_microvolt_per_K": {"300 K": 5, "600 K": 2, "900 K": 1}, "overlap_of_these_bands_eV": 1.19}, "ground_state": {"method": "r²SCAN", "program": "dft", "energy_above_hull_meV_per_atom": 0, "magnetic_order": "none"}, "notes_on_the_results": {"notes": ["The bands are r²SCAN's, corrected by a fit to HSE06's own levels at 50 k-points. Near the edges the fit misses a point that is left out of it by about 12 meV, on average.", "The bands have an overlap of 1.19 eV, against an overlap of 1.05 eV in r²SCAN with spin–orbit coupling. A narrow gap or an overlap can change much with the method, and these results with it. HSE06 was made self-consistent on a thin k-mesh, which can widen a narrow gap by about 0.05 eV.", "Within 0.3 eV of their top, the valence bands have maxima at a point near k = (0, 0.33, 0) (2 valleys). Here k is in the reciprocal axes of the conventional cell. Valleys with a barrier of under 15 meV between them count as one.", "BoltzTraP2 interpolated the bands from 755 k-points that symmetry leaves distinct, and misses further points in and around the overlap by about 9 meV.", "If the real crystal has a gap, even HSE06 may leave it too narrow or closed, since the structure was relaxed without one, which can move the bonds that set it.", "The undoped crystal's own electrons and holes change the coefficient by 10 μV/K or more up to 10²¹ per cm³ at 300 K, up to 10²¹ at 600 K and up to 10²¹ at 900 K, and the second set's often at heavier doping and lower temperature too. Those values, of which some even have their sign reversed, hang on the overlap, and on giving electrons and holes the same relaxation time.", "The undoped values hang on the overlap, and the coefficient above all on the assumption that electrons and holes have the same relaxation time. At 300, 600 and 900 K the two sets disagree even in its sign, so the bands alone don't settle it.", "The highest power factor is sought among the dopings of 10¹⁷ to 10²¹ per cm³ that give the coefficient the carriers' own sign, and leave the Fermi level within 0.5 eV of the overlap. At 900 K it is still rising at one of those limits. At 300, 600 and 900 K its coefficient is under 100 μV/K in size, so the carriers' own conduction of heat would leave a poor thermoelectric."]}, "run_times": {"this_property": ["r²SCAN+SOC single point with band energies, 11 runs (8 atoms, 192 k-points): from 17 s (bands at 4 k-points) to 65 s (bands at 129 k-points) on 16 vCPUs, summing to 8.2 min.", "Gaussian-process model of a hybrid's correction to the bands, 4 runs: 2 s each on 4 vCPUs (AMD EPYC), summing to 8 s.", "HSE06+SOC single point with band energies, 3 runs (8 atoms, 3×3×3 k-mesh, light settings): from 11 min (bands at 12 k-points) to 17 min (bands at 18 k-points) on 16 vCPUs (AMD EPYC), summing to 39 min.", "BoltzTraP2, band interpolation and Boltzmann transport (8 atoms, 13 bands, 755 irreducible k-points): 32 s on 4 vCPUs (AMD EPYC).", "BoltzTraP2, band interpolation and search for valleys (8 atoms, 13 bands, 755 irreducible k-points): 24 s on 4 vCPUs (AMD EPYC).", "Together these used 13 vCPU-hours."]}}